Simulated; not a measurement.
{"defect": "interstitial Si", "place": "1.5 Å into the Si from interface 1, the (001) interface of Si₀.₇₅Ge₀.₂₅ under Si", "stack": "Si₀.₇₅Ge₀.₂₅ on Si(001)", "series": ["interstitial Si in a stack of Si₀.₇₅Ge₀.₂₅ on Si(001), by its depth at interface 1, the (001) interface of Si₀.₇₅Ge₀.₂₅ under Si"], "model": "The clean cell has 240 atoms and is 12.2 × 12.2 Å in the plane. It repeats 17 Å of Si₀.₇₅Ge₀.₂₅ and 16 Å of Si, with no vacuum. The cell is a coherent (001) superlattice of 17 Å of Si₀.₇₅Ge₀.₂₅ and 16 Å of Si, with Si's r²SCAN lattice constant in the plane (a = 5.444 Å). The Si₀.₇₅Ge₀.₂₅ is compressed by 0.9%. The alloy is quasi-random, with nearly its mean composition in each plane, and its band edges are those of a small cell that was chosen to match larger random ones'. It was built from the ideal lattices, and r²SCAN relaxed its atoms and, with the alloy ordered, its period.", "method": "Plane-wave PAW DFT in our DFT code, with waves that fade out about a cutoff of 510 eV and end at 561, the one k-point (¼, ¼, ¼) and 0.01 eV of Gaussian smearing. The meta-GGA r²SCAN and the screened hybrid HSE06 each relaxed all the atoms, at a fixed lattice. The learned potential PET-MAD, which knows no charge, relaxed 68 starts near this site and proposed 30 forms. Rough neutral single points, and then the relaxed states' orbitals, suggested which charges could be stable with the Fermi level between about -0.3 and 1.1 eV on HSE06's scale below. No charge past ±4 was tried, nor past ±2 in a cell that differs from the clean one only by an O atom or an added H. r²SCAN relaxed the likeliest forms, and some that were built by rule, with the charge +4, +3, +2, +1, 0, −1 or −2. In each charge that it held, it also relaxed any new form among the lowest two that another learned potential found from those forms and 32 or more distortions. That search had two rounds, whose starts and forms are counted together, repeats included. The second had more and other distortions, and handed up to twice as many forms to r²SCAN. HSE06 relaxed the lowest of them and further starts, with the charge +2, +1, 0, −1 or −2. Each charge's lowest state was then solved again, in every functional, with a free spin and a search for lower electronic states. A charge counts only if it stays at the defect. Its periodic images are removed by this study's own solution of Komsa and Pasquarello's model, with a Gaussian charge and a fitted dipole between layers of calculated permittivity, lined up at the far atoms. As a check, HSE06 relaxed each state again in a cell of twice the area, without that search. A layer's band edges are calculated apart, in the same functional on a k-mesh, and lined up by the potential at its inner atoms. They are the bulk material's, and lack a thin layer's confinement, though a monolayer's are those of the lone sheet. A crystal's have r²SCAN's shift from spin–orbit coupling, which nothing else has, and a glass's lie in the tails of its bands. No energy has vibrations or temperature.", "known_errors": "Against 10 measured levels of dangling bonds at Si and SiC under SiO₂, HSE06 was 0.58 eV off on average (28% of the gap). That failed our check, as it did no better between like cases than predicting no change. On Si its +1/0 levels were on average 0.31 eV too low (28%), and its 0/−1 levels 0.13 eV too high (12%). On SiC those of a C adatom over a second-layer C, which may not be the measured centre, were 2.01 eV too high (62%). Against 46 measured levels of main-group defects in bulk crystals, placed in the middle of such stacks' channels, HSE06 gave a value for 43, and was 0.13 eV off on average (7% of the gap). That missed our marks, but beat predicting no change between like cases. Against 24 measured levels of transition metals placed likewise, HSE06 was 0.18 eV off on average (13% of the gap). That passed our check. Against 7 measured valence offsets of heterojunctions, HSE06 was 0.12 eV off on average (23% of their size). That missed our marks, but beat predicting no change between like cases. HSE06's isotropic hyperfine couplings were a median of 22% from 9 measured ones. That missed our marks, but beat predicting no change between like cases. This stack's HSE06 barrier for holes from Si₀.₇₅Ge₀.₂₅ into Si, as a mean over its interfaces, is 0.04 eV (21%) over the median of 4 laboratories' measurements. A 4×4 k-mesh moved r²SCAN's formation energies of seven defects by up to 0.03 eV (about 1%) in a stack on Si that is 12 Å wide, and a Si vacancy's by 0.18 eV (about 5%) in one of 11 Å. The search for forms had one round unless the method says two, and it can miss a lower one, above all in a glass. After one round, a harder search put some charge over 0.1 eV lower in r²SCAN in 18 of 70 random defects, by 0.55 eV on average (19% of those formation energies) and up to 1.3. After two, a third round did so in 8 of 50 others, by 0.47 eV on average (23% of those formation energies) and up to 1.0. A state with fewer than two unpaired electrons had our DFT code's light search for lower electronic states, and its standard one lowered none of 180 such states. In 139 defects, VASP's r²SCAN levels on the same structures differed by 0.02 eV on average (0.8% of the first layer's HSE06 gap).", "notes": ["In charge 0 the atoms ended in different forms in HSE06 and r²SCAN, so part of their difference is one of structure.", "In HSE06's charge +2 and +1 the added atom has displaced one of the stack's own, which leaves Si131 as the interstitial. ", "In charge +2 it lies 0.7 Å into the Si₀.₇₅Ge₀.₂₅ from interface 1, the (001) interface of Si₀.₇₅Ge₀.₂₅ under Si.", "In charge +1 it lies 0.9 Å into the Si₀.₇₅Ge₀.₂₅ from interface 1, the (001) interface of Si₀.₇₅Ge₀.₂₅ under Si."], "conventions": "Edges, levels and orbitals count from each functional's own valence edge of Si₀.₇₅Ge₀.₂₅, where that layer comes nearest to the defect. A formation energy has the Fermi level there, and exchanges atoms with Si. A solid element has its r²SCAN structure, a dense k-mesh, and no spin unless it's Cr, Mn, Fe, Co or Ni. Atoms keep their numbers in the clean stack. The near atoms' places count from the defect's centre, with z across the layers. Each is at its periodic image nearest that, so a bond may cross the cell's edge. An IAO charge is an atom's charge in our DFT code's intrinsic atomic orbitals. A distortion includes any shift of whole layers against each other, which so small a cell can exaggerate.", "band_edges_eV": {"HSE06": {"Si₀.₇₅Ge₀.₂₅": {"valence": 0.0, "conduction": 0.91}, "Si": {"valence": -0.26, "conduction": 0.86}}, "HISS": {"Si₀.₇₅Ge₀.₂₅": {"valence": 0.0, "conduction": 1.17}, "Si": {"valence": -0.28, "conduction": 1.12}}, "TASK": {"Si₀.₇₅Ge₀.₂₅": {"valence": 0.0, "conduction": 0.83}, "Si": {"valence": -0.25, "conduction": 0.75}}, "r²SCAN": {"Si₀.₇₅Ge₀.₂₅": {"valence": 0.0, "conduction": 0.57}, "Si": {"valence": -0.24, "conduction": 0.52}}, "G₀W₀ from HSE06, in the bulk crystal, on HSE06's scale, with no like correction to the defect's levels": {"known_error": "G₀W₀'s edges aren't shown to be better than the hybrids'. It has no vertex terms or vibrations, its gap of Si is 1.41 eV, or 26% over the 1.12 measured at room temperature, and a start from r²SCAN made seven crystals' gaps 6 to 15% narrower.", "Si₀.₇₅Ge₀.₂₅": {"valence": -0.55, "conduction": 0.62}, "Si": {"valence": -0.81, "conduction": 0.6}}}, "lowest held charges as the Fermi level rises through the gap of Si₀.₇₅Ge₀.₂₅": {"HSE06": ["+2", "0", "−1"], "HISS": ["+2", "0", "−1"], "TASK": ["+2", "0", "−1"], "r²SCAN": ["+2", "0", "−1"]}, "charge_transition_levels": [{"charges": "+2/+1", "eV": {"HSE06": 0.53, "HISS": 0.66, "TASK": 0.32, "r²SCAN": 0.27}, "against Si₀.₇₅Ge₀.₂₅": {"in the gap": ["HSE06", "HISS", "TASK", "r²SCAN"]}, "in_HSE06": {"both_charges_can_be_the_lowest": false, "mass_weighted_distortion_angstrom_root_u": 2.8, "note": "The two charges differ in their bonds, so the distortion and any relaxation energy include that rebonding, which may have a barrier.", "from the edges of Si₀.₇₅Ge₀.₂₅, eV": {"over_valence": 0.53, "under_conduction": 0.39}, "from the edges of Si, eV": {"over_valence": 0.79, "under_conduction": 0.34}, "at the fixed atoms of charge +1": {"vertical_level_eV": 0.23, "relaxation_energy_eV": 0.29}, "eV in a cell of twice the area": 0.5}}, {"charges": "+2/0", "eV": {"HSE06": 0.43, "HISS": 0.57, "TASK": 0.29, "r²SCAN": 0.26}, "against Si₀.₇₅Ge₀.₂₅": {"in the gap": ["HSE06", "HISS", "TASK", "r²SCAN"]}, "in_HSE06": {"both_charges_can_be_the_lowest": true, "mass_weighted_distortion_angstrom_root_u": 9.3, "note": "The two charges differ in their bonds, so the distortion and any relaxation energy include that rebonding, which may have a barrier.", "from the edges of Si₀.₇₅Ge₀.₂₅, eV": {"over_valence": 0.43, "under_conduction": 0.48}, "from the edges of Si, eV": {"over_valence": 0.69, "under_conduction": 0.43}, "eV in a cell of twice the area": 0.4}}, {"charges": "+1/0", "eV": {"HSE06": 0.34, "HISS": 0.49, "TASK": 0.25, "r²SCAN": 0.25}, "against Si₀.₇₅Ge₀.₂₅": {"in the gap": ["HSE06", "HISS", "TASK", "r²SCAN"]}, "in_HSE06": {"both_charges_can_be_the_lowest": false, "mass_weighted_distortion_angstrom_root_u": 8.8, "note": "The two charges differ in their bonds, so the distortion and any relaxation energy include that rebonding, which may have a barrier.", "from the edges of Si₀.₇₅Ge₀.₂₅, eV": {"over_valence": 0.34, "under_conduction": 0.57}, "from the edges of Si, eV": {"over_valence": 0.6, "under_conduction": 0.53}, "at the fixed atoms of charge 0": {"vertical_level_eV": -0.2, "relaxation_energy_eV": 0.54}, "eV in a cell of twice the area": 0.31}}, {"charges": "0/−1", "eV": {"HSE06": 0.83, "HISS": 1.07, "TASK": 0.69, "r²SCAN": 0.54}, "against Si₀.₇₅Ge₀.₂₅": {"in the gap": ["HSE06", "HISS", "TASK", "r²SCAN"]}, "in_HSE06": {"both_charges_can_be_the_lowest": true, "mass_weighted_distortion_angstrom_root_u": 1.1, "from the edges of Si₀.₇₅Ge₀.₂₅, eV": {"over_valence": 0.83, "under_conduction": 0.08}, "from the edges of Si, eV": {"over_valence": 1.09, "under_conduction": 0.03}, "at the fixed atoms of charge −1": {"vertical_level_eV": 0.78, "relaxation_energy_eV": 0.05}, "eV in a cell of twice the area": 0.85}}], "U = E(q+1) + E(q−1) − 2E(q), in eV, by q": {"+1": {"HSE06": -0.19, "HISS": -0.17, "TASK": -0.07, "r²SCAN": -0.02}, "0": {"HSE06": 0.49, "HISS": 0.58, "TASK": 0.44, "r²SCAN": 0.29}}, "charge_states": [{"charge": "+2", "formation_energy_eV": {"HSE06": 3.26, "HISS": 3.42, "r²SCAN": 3.62}, "in_HSE06": {"net_spin_moment_mu_B": 0, "atoms": [{"atom": "Si241", "bonds_angstrom": {"Si141": 2.359, "Si148": 2.36, "Si129": 2.414, "Si125": 2.422}, "bond_angles_degrees": [107.9, 108.1, 108.5, 108.5, 111.5, 112.3], "iao_charge": 0.02}, {"atom": "Si131", "bonds_angstrom": {"Si108": 2.47, "Si101": 2.472, "Si129": 2.477, "Si125": 2.482}, "bond_angles_degrees": [108.1, 108.4, 108.7, 109.4, 110.9, 111.3], "iao_charge": 0.3, "iao_charge_in_the_clean_stack": 0.0}, {"atom": "Si141", "bonds_angstrom": {"Si136": 2.355, "Si156": 2.358, "Si151": 2.358, "Si241": 2.359}, "bond_angles_degrees": [108.3, 108.4, 109.6, 109.7, 110.3, 110.5], "iao_charge": 0.01, "iao_charge_in_the_clean_stack": 0.0}, {"atom": "Si148", "bonds_angstrom": {"Si138": 2.354, "Si155": 2.356, "Si159": 2.358, "Si241": 2.36}, "bond_angles_degrees": [108.3, 108.5, 109.8, 109.9, 110.0, 110.3], "iao_charge": 0.01, "iao_charge_in_the_clean_stack": 0.0}], "new_bonds_angstrom": {"Si101–Si131": 2.47, "Si108–Si131": 2.47, "Si125–Si241": 2.42, "Si129–Si241": 2.41, "Si141–Si241": 2.36, "Si148–Si241": 2.36}, "broken_bonds_angstrom": {"Si131–Si141": 4.57, "Si131–Si148": 4.57}, "largest_move_of_a_host_atom_angstrom": {"within 5 Å": 2.75, "beyond": 0.12}, "included_correction_for_periodic_images_eV": 0.09, "near_atoms_angstrom": {"Si125": [1.02, 0.37, -0.78], "Si140": [1.64, -1.46, 0.59], "Si115": [-0.86, -0.18, -2.2], "Si241": [0.39, 2.27, 0.58], "Si145": [-0.23, -2.0, 1.91], "Si128": [-2.68, -0.77, -0.83], "Si148": [-1.46, 1.65, 1.91], "Si131": [0.38, 2.28, -2.22], "Si135": [-2.05, -2.59, 0.53], "Si155": [-0.83, -0.17, 3.26], "Si138": [-3.28, 1.04, 0.54], "Si116": [2.86, 1.02, -2.23], "Si130": [2.27, -3.22, -0.82], "Si150": [3.46, -0.77, 1.92], "Si141": [2.24, 2.89, 1.9], "Ge105": [-0.23, -1.98, -3.64], "Si129": [-0.25, 4.18, -0.75], "Si108": [-1.51, 1.62, -3.67], "Si156": [2.83, 1.06, 3.26], "Si101": [2.3, 2.87, -3.67], "Si159": [-2.05, 3.49, 3.26], "Si136": [4.06, 3.48, 0.54], "Si151": [1.6, 4.71, 3.26]}}, "change of HSE06's formation energy in a cell of twice the area, eV": 0.07, "higher_forms_without_the_electronic_search": {"HSE06": [{"eV_higher": 0.13, "net_spin_moment_mu_B": 0, "new_bonds_angstrom": {"Si115–Si241": 2.36, "Si116–Si241": 2.43, "Si125–Si126": 2.47, "Si125–Si141": 2.47, "Si125–Si150": 2.47, "Si125–Si241": 2.47, "Si131–Si241": 2.43, "Si140–Si241": 2.43}, "broken_bonds_angstrom": {"Si115–Si125": 4.83, "Si116–Si125": 2.8, "Si125–Si131": 2.77, "Si125–Si140": 2.76}}], "r²SCAN": [{"eV_higher": 0.1, "net_spin_moment_mu_B": 0, "new_bonds_angstrom": {"Si115–Si241": 2.37, "Si116–Si241": 2.42, "Si125–Si126": 2.46, "Si125–Si141": 2.46, "Si125–Si150": 2.46, "Si125–Si241": 2.46, "Si131–Si241": 2.42, "Si140–Si241": 2.43}, "broken_bonds_angstrom": {"Si115–Si125": 4.82, "Si116–Si125": 2.8, "Si125–Si131": 2.77, "Si125–Si140": 2.76}}, {"eV_higher": 0.17, "net_spin_moment_mu_B": 0, "new_bonds_angstrom": {"Si115–Si140": 2.46, "Si115–Si241": 2.41, "Si116–Si241": 2.36, "Ge120–Si140": 2.5, "Si125–Si130": 2.42, "Si125–Si145": 2.42, "Si125–Si150": 2.37, "Si125–Si241": 2.43, "Si131–Si241": 2.36, "Si135–Si140": 2.47}, "broken_bonds_angstrom": {"Si115–Si125": 4.01, "Si116–Si125": 3.87, "Si125–Si131": 3.86, "Si130–Si140": 2.79, "Si140–Si145": 2.81, "Si140–Si150": 4.83}}]}}, {"charge": "+1", "formation_energy_eV": {"HSE06": 3.79, "HISS": 4.08, "r²SCAN": 3.89}, "in_HSE06": {"net_spin_moment_mu_B": 1, "atoms": [{"atom": "Si241", "bonds_angstrom": {"Si148": 2.353, "Si141": 2.354, "Si129": 2.374, "Si125": 2.38}, "bond_angles_degrees": [107.9, 107.9, 109.4, 109.5, 110.9, 111.2], "iao_charge": 0.02}, {"atom": "Si129", "bonds_angstrom": {"Si241": 2.374, "Si139": 2.384, "Ge111": 2.42, "Ge119": 2.423}, "bond_angles_degrees": [107.3, 108.0, 108.2, 110.6, 110.8, 111.7], "iao_charge": 0.04, "iao_charge_in_the_clean_stack": 0.05}, {"atom": "Si131", "bonds_angstrom": {"Si108": 2.42, "Si125": 2.421, "Si101": 2.423, "Si115": 2.511, "Si116": 2.525, "Si91": 2.551}, "iao_charge": 0.07, "iao_charge_in_the_clean_stack": 0.0}, {"atom": "Si141", "bonds_angstrom": {"Si241": 2.354, "Si151": 2.354, "Si156": 2.355, "Si136": 2.359}, "bond_angles_degrees": [108.4, 108.9, 109.5, 109.9, 110.0, 110.1], "iao_charge": 0.0, "iao_charge_in_the_clean_stack": 0.0}, {"atom": "Si148", "bonds_angstrom": {"Si241": 2.353, "Si155": 2.355, "Si159": 2.355, "Si138": 2.357}, "bond_angles_degrees": [108.4, 108.9, 109.5, 109.8, 110.1, 110.2], "iao_charge": 0.0, "iao_charge_in_the_clean_stack": 0.0}], "new_bonds_angstrom": {"Si91–Si131": 2.55, "Si101–Si131": 2.42, "Si108–Si131": 2.42, "Si115–Si131": 2.51, "Si116–Si131": 2.53, "Si125–Si241": 2.38, "Si129–Si241": 2.37, "Si141–Si241": 2.35, "Si148–Si241": 2.35}, "broken_bonds_angstrom": {"Si129–Si131": 2.78, "Si131–Si141": 4.8, "Si131–Si148": 4.8}, "largest_move_of_a_host_atom_angstrom": {"within 5 Å": 3.01, "beyond": 0.15}, "hirshfeld_spins": {"Si131": 0.2, "Si125": 0.05, "Si101": 0.05, "Si108": 0.05}, "hyperfine_couplings_MHz": [{"atom": "Si131", "isotope": "Si-29", "isotropic": -74.0, "principal_values": [-139.9, -41.2, -41.0]}, {"atom": "Si125", "isotope": "Si-29", "isotropic": -47.9, "principal_values": [-56.5, -43.8, -43.6]}, {"atom": "Si101", "isotope": "Si-29", "isotropic": -43.6, "principal_values": [-49.9, -40.8, -40.1]}, {"atom": "Si108", "isotope": "Si-29", "isotropic": -36.9, "principal_values": [-42.3, -34.5, -33.8]}], "localised_orbitals": [{"eV": 0.16, "spin": "up", "filling": 1.0, "share_on_the_near_atoms": 0.44, "largest_shares": {"Si131": 0.19, "Si125": 0.05, "Si101": 0.05, "Si108": 0.04}}], "included_correction_for_periodic_images_eV": 0.01, "near_atoms_angstrom": {"Si125": [1.02, 0.36, -0.7], "Si140": [1.65, -1.48, 0.61], "Si241": [0.39, 2.26, 0.58], "Si115": [-0.86, -0.17, -2.21], "Si145": [-0.24, -2.01, 1.91], "Si128": [-2.68, -0.77, -0.82], "Si148": [-1.45, 1.66, 1.91], "Si131": [0.5, 1.93, -2.46], "Si135": [-2.05, -2.6, 0.53], "Si155": [-0.83, -0.17, 3.26], "Si138": [-3.28, 1.06, 0.54], "Si116": [2.84, 1.02, -2.23], "Si130": [2.27, -3.23, -0.82], "Si150": [3.46, -0.77, 1.92], "Si141": [2.23, 2.89, 1.91], "Ge105": [-0.23, -1.97, -3.63], "Si129": [-0.22, 4.07, -0.83], "Si108": [-1.58, 1.66, -3.67], "Si156": [2.83, 1.06, 3.26], "Ge119": [-2.13, 3.52, -2.22], "Si159": [-2.05, 3.49, 3.26], "Si101": [2.34, 2.94, -3.68], "Si136": [4.05, 3.49, 0.54], "Si91": [0.4, 2.23, -4.99], "Ge111": [1.66, 4.75, -2.21], "Si151": [1.61, 4.71, 3.26], "Si139": [-0.84, 5.92, 0.54]}}, "change of HSE06's formation energy in a cell of twice the area, eV": 0.04, "higher_forms_without_the_electronic_search": {"HSE06": [{"eV_higher": 0.08, "net_spin_moment_mu_B": 1, "new_bonds_angstrom": {"Si116–Si241": 2.42, "Si125–Si241": 2.5, "Si126–Si241": 2.51, "Si131–Si241": 2.41, "Si136–Si241": 2.42, "Si141–Si241": 2.52}}], "r²SCAN": [{"eV_higher": 0.03, "net_spin_moment_mu_B": 1, "new_bonds_angstrom": {"Si116–Si241": 2.54, "Si125–Si241": 2.41, "Si126–Si241": 2.4, "Si133–Si241": 2.51, "Si140–Si241": 2.51, "Si150–Si241": 2.41}}, {"eV_higher": 0.08, "net_spin_moment_mu_B": 1, "new_bonds_angstrom": {"Si116–Si241": 2.4, "Si125–Si241": 2.49, "Si126–Si241": 2.5, "Si131–Si241": 2.4, "Si136–Si241": 2.4, "Si141–Si241": 2.51}}, {"eV_higher": 0.14, "net_spin_moment_mu_B": 1, "new_bonds_angstrom": {"Si101–Si125": 2.52, "Ge111–Si125": 2.45, "Si115–Si241": 2.35, "Si116–Si241": 2.46, "Si125–Si129": 2.5, "Si125–Si241": 2.52, "Si131–Si241": 2.46, "Si140–Si241": 2.37}, "broken_bonds_angstrom": {"Si115–Si125": 4.09, "Si125–Si140": 4.49}}]}}, {"charge": "0", "formation_energy_eV": {"HSE06": 4.12, "HISS": 4.57, "r²SCAN": 4.14}, "in_HSE06": {"net_spin_moment_mu_B": 0, "atoms": [{"atom": "Si241", "bonds_angstrom": {"Si140": 2.327, "Si125": 2.39, "Si131": 2.488, "Si115": 2.497}, "bond_angles_degrees": [60.5, 61.2, 109.4, 113.0, 117.5, 119.4], "iao_charge": -0.05}, {"atom": "Si125", "bonds_angstrom": {"Si116": 2.325, "Si241": 2.39, "Si115": 2.465, "Si131": 2.483}, "bond_angles_degrees": [61.4, 61.9, 110.7, 112.2, 117.7, 118.3], "iao_charge": -0.06, "iao_charge_in_the_clean_stack": 0.0}, {"atom": "Si140", "bonds_angstrom": {"Si241": 2.327, "Si130": 2.336, "Si150": 2.337, "Si145": 2.354}, "bond_angles_degrees": [76.4, 111.6, 112.4, 112.5, 119.3, 119.4], "iao_charge": -0.04, "iao_charge_in_the_clean_stack": 0.0}], "new_bonds_angstrom": {"Si115–Si241": 2.5, "Si125–Si241": 2.39, "Si131–Si241": 2.49, "Si140–Si241": 2.33}, "broken_bonds_angstrom": {"Si125–Si140": 3.93}, "largest_move_of_a_host_atom_angstrom": {"within 5 Å": 1.37, "beyond": 0.14}, "included_correction_for_periodic_images_eV": 0.0, "near_atoms_angstrom": {"Si241": [0.0, 0.0, 0.0], "Si140": [1.64, -1.52, 0.64], "Si125": [0.75, 1.52, -1.68], "Si131": [0.34, 2.39, 0.61], "Si115": [-0.96, -0.14, -2.3], "Si145": [-0.21, -2.1, 1.98], "Si128": [-2.67, -0.78, -0.81], "Si148": [-1.47, 1.63, 1.91], "Si135": [-2.04, -2.6, 0.55], "Si155": [-0.83, -0.21, 3.25], "Si138": [-3.29, 1.06, 0.53], "Si116": [2.94, 1.11, -2.33], "Si130": [2.26, -3.23, -0.82], "Si150": [3.46, -0.78, 1.91], "Si141": [2.25, 2.86, 1.89], "Ge105": [-0.2, -1.96, -3.63], "Si129": [-0.22, 4.13, -0.85]}}, "change of HSE06's formation energy in a cell of twice the area, eV": 0.01, "higher_forms_without_the_electronic_search": {"HSE06": [{"eV_higher": 0.17, "net_spin_moment_mu_B": 0, "new_bonds_angstrom": {"Si116–Si241": 2.39, "Si125–Si241": 2.37, "Si126–Si241": 2.38, "Si131–Si241": 2.39, "Si136–Si241": 2.39, "Si141–Si241": 2.39}}, {"eV_higher": 0.23, "net_spin_moment_mu_B": 0, "new_bonds_angstrom": {"Si91–Si131": 2.39, "Si101–Si131": 2.39, "Si108–Si131": 2.4, "Si115–Si131": 2.38, "Si116–Si131": 2.38, "Si125–Si241": 2.35, "Si129–Si241": 2.36, "Si141–Si241": 2.35, "Si148–Si241": 2.35}, "broken_bonds_angstrom": {"Si129–Si131": 3.18, "Si131–Si141": 5.08, "Si131–Si148": 5.08}}], "r²SCAN": [{"eV_higher": 0.04, "net_spin_moment_mu_B": 0, "new_bonds_angstrom": {"Si131–Si241": 2.32, "Si136–Si241": 2.48, "Si141–Si241": 2.39, "Si156–Si241": 2.48}, "broken_bonds_angstrom": {"Si131–Si141": 3.93}}, {"eV_higher": 0.09, "net_spin_moment_mu_B": 0, "new_bonds_angstrom": {"Si115–Si241": 2.53, "Si116–Si241": 2.5, "Si125–Si241": 2.36, "Si140–Si241": 2.33}, "broken_bonds_angstrom": {"Si125–Si140": 3.85}}]}}, {"charge": "−1", "formation_energy_eV": {"HSE06": 4.95, "HISS": 5.64, "r²SCAN": 4.68}, "in_HSE06": {"net_spin_moment_mu_B": 1, "atoms": [{"atom": "Si241", "bonds_angstrom": {"Si140": 2.29, "Si125": 2.424, "Si131": 2.472, "Si115": 2.488}, "bond_angles_degrees": [59.2, 59.9, 105.9, 112.9, 118.7, 121.0], "iao_charge": -0.14}, {"atom": "Si125", "bonds_angstrom": {"Si116": 2.292, "Si241": 2.424, "Si115": 2.426, "Si131": 2.446}, "bond_angles_degrees": [61.0, 61.7, 108.6, 112.4, 119.0, 119.7], "iao_charge": -0.15, "iao_charge_in_the_clean_stack": 0.0}, {"atom": "Si140", "bonds_angstrom": {"Si241": 2.29, "Si150": 2.33, "Si130": 2.331, "Si145": 2.356}, "bond_angles_degrees": [75.1, 112.4, 112.5, 113.2, 118.7, 119.3], "iao_charge": -0.03, "iao_charge_in_the_clean_stack": 0.0}], "new_bonds_angstrom": {"Si115–Si241": 2.49, "Si125–Si241": 2.42, "Si131–Si241": 2.47, "Si140–Si241": 2.29}, "broken_bonds_angstrom": {"Si125–Si140": 3.93}, "largest_move_of_a_host_atom_angstrom": {"within 5 Å": 1.34, "beyond": 0.13}, "hirshfeld_spins": {"Si241": 0.13, "Si125": 0.11, "Si131": 0.04, "Si115": 0.04}, "hyperfine_couplings_MHz": [{"atom": "Si148", "isotope": "Si-29", "isotropic": -97.2, "principal_values": [-102.1, -95.1, -94.3]}, {"atom": "Si128", "isotope": "Si-29", "isotropic": -93.9, "principal_values": [-98.6, -92.2, -91.1]}, {"atom": "Si241", "isotope": "Si-29", "isotropic": -20.5, "principal_values": [-63.4, 0.1, 1.8]}, {"atom": "Si125", "isotope": "Si-29", "isotropic": -15.3, "principal_values": [-51.0, 2.1, 2.9]}], "localised_orbitals": [{"eV": 0.11, "spin": "down", "filling": 1.0, "share_on_the_near_atoms": 0.56, "largest_shares": {"Si125": 0.19, "Si241": 0.12, "Si116": 0.03}}, {"eV": 0.79, "spin": "up", "filling": 1.0, "share_on_the_near_atoms": 0.52, "largest_shares": {"Si241": 0.12, "Si125": 0.1, "Si131": 0.04, "Si115": 0.04}}], "included_correction_for_periodic_images_eV": 0.05, "near_atoms_angstrom": {"Si241": [0.05, -0.05, 0.03], "Si140": [1.67, -1.54, 0.66], "Si125": [0.81, 1.5, -1.68], "Si131": [0.36, 2.34, 0.57], "Si115": [-0.92, -0.11, -2.27], "Si145": [-0.21, -2.1, 1.97], "Si128": [-2.66, -0.76, -0.83], "Si148": [-1.45, 1.65, 1.91], "Si135": [-2.03, -2.58, 0.54], "Si155": [-0.82, -0.2, 3.24], "Si138": [-3.27, 1.07, 0.53], "Si116": [2.96, 1.09, -2.33], "Si130": [2.27, -3.24, -0.82], "Si150": [3.48, -0.79, 1.92], "Si141": [2.24, 2.85, 1.87], "Ge105": [-0.2, -1.94, -3.61], "Si129": [-0.22, 4.13, -0.83]}}, "change of HSE06's formation energy in a cell of twice the area, eV": 0.03, "higher_forms_without_the_electronic_search": {"r²SCAN": [{"eV_higher": 0.05, "net_spin_moment_mu_B": 1, "new_bonds_angstrom": {"Si115–Si241": 2.49, "Si116–Si241": 2.48, "Si125–Si241": 2.39, "Si140–Si241": 2.29}, "broken_bonds_angstrom": {"Si125–Si140": 3.87}}]}}], "charges_tried_and_not_held": {"HSE06": {"−2": "an electron lay in the stack's own empty states, wholly or in part"}, "r²SCAN": {"+4": "a hole lay in the stack's own filled states, wholly or in part", "+3": "a hole lay in the stack's own filled states, wholly or in part", "−2": "an electron lay in the stack's own empty states, wholly or in part"}}, "agreement_of_the_functionals": {"formation_energies_of_one_sign": "4 of 4"}, "run_times": ["r²SCAN relaxation in our DFT code (240 atoms): 38 s on 16 vCPUs (AMD EPYC).", "search of the defect's forms with the learned potential PET-MAD, 2 runs (241 atoms): 286 to 351 s each on 16 vCPUs (AMD EPYC).", "r²SCAN single point with a search for lower states in our DFT code (240 atoms): 121 s on 16 vCPUs (AMD EPYC).", "r²SCAN rough single points on the proposed forms in our DFT code, 4 runs (241 atoms): 103 to 139 s each on 16 vCPUs (AMD EPYC 9755, Intel Xeon 6975P-C).", "r²SCAN relaxation in our DFT code, 52 runs (240 to 241 atoms): 9 to 26 s each on one H100.", "relaxations with a learned potential, and not DFT, 8 runs (241 atoms): 5 to 13 s each on one shared H100.", "r²SCAN single point with a search for lower states in our DFT code, 6 runs (241 atoms): 12 to 20 s each on one H100.", "HSE06 relaxation in our DFT code, 2 runs (240 to 480 atoms): 15 to 34 s each on one H200.", "HSE06 single point with a search for lower states in our DFT code (240 atoms): 36 s on one H200.", "HSE06 relaxation in our DFT code, 16 runs (241 to 481 atoms): 14 to 88 s each on one H100.", "HSE06 single point with a search for lower states in our DFT code, 7 runs (241 atoms): 36 to 58 s each on one H100.", "HISS single point with a search for lower states in our DFT code, 4 runs (241 atoms): 52 to 58 s each on one H100.", "HISS single point with a search for lower states in our DFT code (240 atoms): 59 s on one H200.", "TASK single point with a search for lower states in our DFT code, 4 runs (241 atoms): 11 to 14 s each on one H100.", "TASK single point with a search for lower states in our DFT code (240 atoms): 140 s on 16 vCPUs (AMD EPYC)."]}